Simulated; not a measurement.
{"formula": "Ba3Mn2TaO9", "space_group": "C2/m", "property": "band gap and magnetic moments under pressure", "method": {"name": "r²SCAN+U (U = 1.7 eV on Mn), from cells of slightly less and more volume with the shape and atoms relaxed, at 0 K", "program": "dft", "known_error": "In our tests of r²SCAN on nine mostly stiff crystals without moments, the gap's dE/d ln V was on average 1.0 eV from the measured one and its dE/dP 7 meV per GPa, though a soft crystal's error per GPa can be many times that, and those tests say nothing of a magnet's slopes."}, "notes": ["The slopes leave out spin–orbit coupling, which can change them.", "The remaining notes are on the crystal's structure and ground state.", "In our tests on oxides, the gap in r²SCAN with a U missed measured ones by 0.5 eV on average, and was about as often too wide as too narrow.", "r²SCAN+U can choose the wrong magnetic order, or give one to a crystal that really has none."], "caution": "Some of these results are doubtful; see the notes after them.", "values": {"gap_slope_with_pressure_meV_per_GPa": null, "gap_slope_with_log_volume_eV": null, "least_direct_gap_slope_with_log_volume_eV": null, "log_moment_slope_with_log_volume": 0.51, "hydrostatic_bulk_modulus_GPa": 151}, "structure": {"cell": {"a": 9.983, "b": 5.57, "c": 6.957, "beta": 92.72}, "sites": [["Ba", "2a", 0, 0, 0], ["Ba", "4i", 0.3324, 0, 0.674], ["Mn", "4i", 0.3347, 0, 0.1586], ["Ta", "2c", 0, 0, 0.5], ["O", "2b", 0, 0.5, 0], ["O", "4e", 0.25, 0.25, 0], ["O", "4i", 0.1589, 0, 0.3418], ["O", "8j", 0.0849, 0.2543, 0.6698]], "relaxed_in": "r²SCAN+U (U = 1.7 eV on Mn)", "starting_structure": "a calculated one from the Alexandria database"}, "ground_state": {"method": "r²SCAN+U", "program": "dft", "energy_above_hull_meV_per_atom": 36, "band_gap_eV": 1.0, "band_gap_with_spin_orbit_eV": 1.0, "magnetic_order": "antiferromagnetic"}, "notes_on_the_results": {"notes": ["With 2% less and more volume (steps of 0.02 in ln V), and the shape and atoms relaxed, in the same magnetic order, the pressure changes by +3.21 and −2.83 GPa, which is a bulk modulus of 151 GPa. Each 1% of volume changes a by 0.44%, b by 0.23% and c by 0.34%, and the angles too.", "The r²SCAN+U gap changes by −59 meV when squeezed and by +30 meV when stretched. Those make no single slope. The squeezed side alone gives a dE/d ln V of 2.95 eV and the stretched side 1.49, and neither counts as a result.", "The least direct gap changes by −59 meV when squeezed and by +25 meV when stretched. Those make no single slope. The squeezed side alone gives a dE/d ln V of 2.94 eV and the stretched side 1.27, and neither counts as a result.", "The integral of the spin density's size, which is 0.52 μB per atom, changes by −1.00% when squeezed and by +1.03% when stretched, so d ln m/d ln V is 0.51.", "The remaining notes are on the crystal's structure and ground state.", "The crystal's relaxation began in space group P-3m1 with 15 atoms in the primitive cell, and didn't keep that symmetry.", "Against the structure on which the magnetic orders were first compared, the lowest one's relaxation strains the crystal by up to 3.4% and shifts atoms by up to 0.09 Å."]}, "run_times": {"this_property": ["r²SCAN+U relaxation in a fixed cell, 7 runs (30 atoms, 120 k-points, spin-polarised): from 29 s (1 step) to 75 s (5 steps) on 16 vCPUs (AMD EPYC), summing to 6.5 min.", "r²SCAN+U single point with band energies, 3 runs (30 atoms, 120 k-points, bands at 32 k-points, spin-polarised): 16 to 46 s each on 16 vCPUs, summing to 99 s.", "Together these used 2.2 vCPU-hours."]}}